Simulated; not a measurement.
{"formula": "ScFe4P2", "space_group": "P4_2/mnm", "property": "a calculation that gave no result", "of": {"calculation": "a search for hops in a learned potential", "settings": {"ion": "Sc", "by": "vacancy"}}, "method": {"name": "a search for hops in a learned potential, for the crystal as relaxed in r²SCAN", "program": "UPET 0.3.1, and the DFT code"}, "notes": ["The remaining notes are on the crystal's structure and ground state.", "r²SCAN puts the magnetic metals Cr, Fe and Co too low in energy beside many of their compounds, so one that has been made can seem unstable, most of all where that element is among its competing phases.", "r²SCAN can give a metal moments that are too large, or that the real one lacks, and can choose the wrong order."], "structure": {"cell": {"a": 7.197, "c": 3.529}, "sites": [["Sc", "2a", 0, 0, 0], ["Fe", "8i", 0.1611, 0.5863, 0], ["P", "4f", 0.2914, 0.2914, 0]], "relaxed_in": "r²SCAN", "starting_structure": "a calculated one from the Materials Project"}, "ground_state": {"method": "r²SCAN", "program": "dft", "energy_above_hull_meV_per_atom": 19, "magnetic_order": "ferromagnetic"}, "notes_on_the_results": {"notes": ["No barrier is given for Sc by vacancies, since the lowest path that was found between Sc's own sites needs a hop of 3.53 Å, while Fe's lie 3.07 Å from them, so that a cycle of jumps through those, which isn't tried, may be lower. So DFT had no sound path to calculate. The search ran in the learned potential PET-OMat, in a supercell of 56 atoms that repeats every 10.1 Å, with the crystal's lattice held. The vacancy and its saddles were then relaxed again in a cell of 224 atoms (14.4 Å), whose energies are given. Energies are counted from the vacancy's lowest form. The lowest hop is one of 3.53 Å along c, with its saddle at 2.42 eV. Of 2 candidate hops, 1 was followed to a saddle. As the potential relaxes them, without DFT, the hops that it followed to a saddle cross the crystal along c at 2.42 eV, which fails a check and may be far off. That figure doesn't count as a value. Every barrier, place, length and energy here, but the perfect crystal's, comes from structures that the learned potential relaxed and DFT didn't. Within one search, any second potential only recalculates the energies, with no atom moved, and its figures aren't given here."]}, "run_times": {"this_calculation": ["The learned potential PET-OMat, relaxations and nudged elastic bands for a vacancy's hops, then single points of the smaller cell in MACE-MPA-0 (55 atoms, at least 1 path, minima and saddles relaxed again with 223 atoms): 74 s on 16 vCPUs (AMD EPYC)."]}}